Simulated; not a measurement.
{"formula": "RbAuSeS2", "space_group": "C2/c", "property": "Mössbauer parameters", "of": {"nucleus": "197Au"}, "method": {"name": "r²SCAN+rVV10", "program": "dft", "known_error": "Those of linear gold(I) were 11 to 38% too small, and those of square-planar gold(III) up to 1.9 mm/s off, most of all where the measured one is near zero."}, "notes": ["Spin–orbit coupling is left out, which can move the gradients at and beside Au. In our tests it moved some heavy elements' by next to nothing, and Bi's in Bi₂Se₃ by over half.", "The line was fitted to shifts from −1.47 to +2.45 mm/s, so one outside that range may be further off.", "The remaining notes are on the crystal's structure and ground state.", "The gap in r²SCAN+rVV10 is typically 20 to 30% too narrow, by our tests."], "structure": {"cell": {"a": 6.395, "b": 12.402, "c": 7.223, "beta": 106.45}, "sites": [["Rb", "4e", 0, 0.144, 0.25], ["Au", "4e", 0, 0.4225, 0.25], ["Se", "4e", 0, 0.8006, 0.25], ["S", "8f", 0.2431, 0.4121, 0.07]], "relaxed_in": "r²SCAN+rVV10", "starting_structure": "a calculated one, made by putting other elements into a structure from the Materials Project or the Crystallography Open Database and relaxing it with the learned potential PET-OMat"}, "values": {"sites": {"Au": {"isomer_shift_mm_per_s": null, "quadrupole_splitting_mm_per_s": -5.81, "Vzz_1e21_V_per_m2": -54.7, "asymmetry": 0.05, "Vzz_axis": "towards a neighbouring S"}}}, "ground_state": {"method": "r²SCAN+rVV10", "program": "dft", "energy_above_hull_meV_per_atom": 32, "magnetic_order": "none"}, "notes_on_the_results": {"notes": ["The parameters are for atoms at rest. Velocities are for the γ ray of 77.3 keV. The splitting has the sign of eQVzz, for the ground level's tabulated quadrupole moment Q of +547 mb (Stone, IAEA, INDC(NDS)-0833, 2021).", "At Au the isomer shift comes out as +3.49 mm/s.", "By Löwdin's projections in the DFT code, Au's d orbitals hold 9.65 electrons, and dxy + dx²−y² − (dxz + dyz)/2 − dz² is +0.27, with z along the axis of Vzz. These counts move charge from anions to cations, so they compare only between sites with like neighbours, and to about 0.03 electron. A positive imbalance makes Vzz more positive, but uneven p orbitals, which aren't counted, often outweigh it.", "The isomer shift is against a source in Pt, from the density at the nucleus by a straight line that is fitted to the measured shifts of 12 sites. It misses those by nearly a fifth of their range, so the shift isn't given as a value."]}, "run_times": {"this_property": ["r²SCAN+rVV10 single point with electric field gradients (10 atoms, 180 k-points): 40 s on 4 vCPUs (Intel Xeon).", "r²SCAN+rVV10 single point (10 atoms, 180 k-points): 13 s on 16 vCPUs (Intel Xeon).", "Together these used 6.1 vCPU-minutes."]}}